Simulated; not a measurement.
{"formula": "Ce7Ni3", "space_group": "P6_3mc", "property": "orbital make-up of the electronic states", "method": {"name": "r²SCAN, with Löwdin's projections of the states", "program": "our DFT code", "known_error": "In our tests on 61 crystals, our DFT code and VASP agreed within 0.05 eV on a centre and 1 point on a share nine times in ten, but another choice of orbitals often changes a share by 10 to 60% of itself, and typically moves a centre by 0.1 eV, or by 0.3 for an early metal's d and 0.7 for a metal's p."}, "notes": ["Our DFT code projects the states on free atoms' orbitals, made orthogonal by Löwdin's method, and our own script averages over energy, so counts and shares are approximate.", "A shell's centre is the mean energy of the middle 80% of its filled states, over all its element's atoms, and its marks are the means around their 10% and 90% points. Its count includes its share of the bonds, so a formally empty shell has one too.", "Energies are from the Fermi level, and states are counted down to −12 eV, or −17 for Ce 5d. A shell may have gaps between its marks, so its centre is a mean and needn't be a level. Weight in a distant band can pull a mark far out, and the centre too.", "Densities of states are of both spins, and are converged to about 5%, except beside narrow peaks and in dips. Those at the Fermi level are averaged over about 0.1 eV, so beside a steep edge they take in its tail.", "The rest of the states lies in shells that aren't named, such as most elements' outer s, or in no orbital, as between the atoms. Most metals' empty p shells aren't projected on, so their neighbours' counts and shares take in part of that weight.", "The d shell of Ce is wide enough to take in part of the neighbours' states, so its weight in the filled states and at the Fermi level can be too high.", "These states are calculated without spin–orbit coupling, which would split Ce 4f.", "The remaining notes are on the crystal's structure and ground state.", "r²SCAN leaves the 4f electron of trivalent Ce at the Fermi level, which can make an insulator a metal. A partly filled 4f shell has several states in r²SCAN, and a calculation can end in one that is up to 0.1 eV per atom above the lowest.", "r²SCAN can give a metal moments that are too large, or that the real one lacks, and can choose the wrong order."], "caution": "The crystal's structure or ground state is in some doubt; see the notes after the results.", "structure": {"cell": {"a": 9.637, "c": 6.132}, "sites": [["Ce", "2b", "1/3", "2/3", 0], ["Ce", "6c", 0.1268, 0.8732, 0.2071], ["Ce", "6c", 0.4585, 0.5415, 0.4916], ["Ni", "6c", 0.1863, 0.8137, 0.7433]], "relaxed_in": "r²SCAN", "starting_structure": "a measured one from the Crystallography Open Database"}, "values": {"filled_shells": {"Ce 5d": {"electrons_per_atom": 2.4, "centre_eV": -1.53, "lower_mark_eV": -3.1, "upper_mark_eV": -0.3}, "Ce 4f": {"electrons_per_atom": 1.1, "centre_eV": -0.42, "lower_mark_eV": -1.8, "upper_mark_eV": -0.1}, "Ni 3d": {"electrons_per_atom": 8.8, "centre_eV": -2.31, "lower_mark_eV": -2.7, "upper_mark_eV": -1.7}}, "states_at_the_fermi_level_per_eV_per_atom": 1.92, "mean_states_per_eV_per_atom_in_ranges_from_the_fermi_level": {"−1.5 to 0 eV": 1.35, "−0.3 to 0 eV": 2.09, "0 to 0.3 eV": 1.75, "0 to 1.5 eV": 5.4}, "shares_at_the_fermi_level_percent": {"Ce 4f": 64, "Ce 5d": 26, "Ni 3d": 4, "the rest": 6}, "states_at_the_fermi_level_per_eV_per_atom_of_its_element": {"Ce 5d": 0.71, "Ce 4f": 1.74, "Ni 3d": 0.26}}, "ground_state": {"method": "r²SCAN", "program": "our DFT code", "energy_above_hull_meV_per_atom": 96, "magnetic_order": "antiferromagnetic", "kind_of_order_is_decided_in_this_method": false}, "notes_on_the_results": {"notes": ["Within 1.5 eV of the Fermi level the density of states, per eV and atom and averaged over about 0.1 eV, is highest (8.16) at +1.20 eV. Within 1.5 eV of the Fermi level it is lowest (0.68) at the lower end of that range.", "The remaining notes are on the crystal's structure and ground state.", "Its volume ends 9% smaller than in the measured structure from which it began, which is beyond the usual error.", "The magnetic order is undecided, since the lowest states are too close to rank with confidence."]}, "run_times": {"this_property": ["Our DFT code, r²SCAN single point with density of states, with its SCF unconverged, 2 runs (20 atoms, 704-point k-mesh for the density of states, spin-polarised): 9.4 min (150 k-points) and 20 min (441 k-points) on 16 vCPUs (AMD EPYC).", "Our DFT code, r²SCAN single point with density of states, 2 runs (20 atoms, 704-point k-mesh for the density of states, spin-polarised): 23 min (150 k-points) and 29 min (441 k-points) on 32 vCPUs (Intel Xeon).", "Together these used 36 vCPU-hours."]}}